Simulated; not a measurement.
{"material": "amorphous SiO₂/largely crystalline HfO₂ with an oxide layer of 75% Rb and 25% U", "family": "dipole layers between amorphous silica and largely crystalline hafnia", "design": {"dopant": "Rb", "codopant": "U", "share": 25}, "added_cations_1e14_per_cm2": {"Rb": 5.44, "U": 1.81}, "method": "Learned potentials made this structure. NEP89 quenched the two films, and PET-MAD relaxed them, and then, with every mass set to 25 u, melted the middle of the stack at 5000 K, held it at 3200 K for 4.5 ps, cooled it to 1400 K in 9 ps and then to 100 K, and relaxed it. r²SCAN at 500 eV (PAW, Γ point, dipole correction) then relaxed it for up to 12 steps, towards 0.12 eV/Å. Atoms tagged 0 stayed where the potentials put them, and those tagged 2 moved as one body. The undoped stacks' and crystalline oxides' values were calculated beforehand in the DFT code, with the same PAW files. A threshold shift is the vacuum step of a blank, which is the same stack with a layer of HfO₂, less this stack's.", "check_against_measurements": "This method missed its check: for six elements, differences between mean shifts were 0.32 V off, where 0.25 was allowed and predicting no change gives 0.44. That supports a large change's direction, and not its size. The other quantities are unchecked. No measured shift was compared for Rb. No measured shift was compared for U.", "limits": "There is no silicon channel, gate metal or fixed charge, and the layer was put at the interface by hand. The potentials have no explicit long-range electrostatics. PET-MAD's energies favour large dipoles more than r²SCAN's do, so it probably exaggerates differences between layers. The slab's free faces can set its gap. The melt's height is fixed by an assumed volume for each oxide, which the added thickness mostly repeats.", "note": "This is one small glass. Its step scatters from glass to glass by 0.6 to 1.2 V, depending on the layer, so only the mean of many is a prediction. A state's shares are as the DFT code divides it among the atoms, and another division would give other shares.", "zero_of_the_shifts": "The blank only adds HfO₂ to HfO₂, which should shift nothing, yet its vacuum step lies 0.26 ± 0.05 V from that of the stack with no layer, for an unknown cause. So the zero of these shifts is unsure by about that much, and those from the blank were mostly more negative than the measured ones.", "threshold_shift_of_all_cells_V": {"mean": -1.321, "standard_error": 0.109, "cells": 113, "mean_from_the_stack_with_no_layer": -1.048}, "r2SCAN": {"vacuum_step_hafnia_less_silica_eV": -0.686, "slab_gap_eV": 1.148, "highest_filled_state_shares": {"Si": 0.0, "O": 0.94, "Hf": 0.05, "Rb": 0.0, "U": 0.01}, "lowest_empty_state_shares": {"Si": 0.0, "O": 0.08, "Hf": 0.0, "Rb": 0.0, "U": 0.92}, "threshold_shift_V": -1.716, "largest_force_left_eV_per_angstrom": 0.114, "dopants": {"Rb": {"effective_coordination_number": 5.53, "oxygen_bond_angstrom": 2.93, "share_of_its_oxygens_on_Si": 0.71, "share_of_its_oxygens_on_Hf": 0.46}, "U": {"effective_coordination_number": 5.88, "oxygen_bond_angstrom": 2.089, "share_of_its_oxygens_on_Si": 0.38, "share_of_its_oxygens_on_Hf": 0.54}}, "Si_O_Si_bridges": 42, "oxygens_on_one_Si": 12, "O_O_bonds": 0}, "structure_from_the_learned_potentials": {"cell_angstrom": [10.5, 10.5, 30.0], "elements": "Si O O O O O Si Si Si O O Si O O O O Si O Si O O Si Si O O O Si O O Si O O Si Si O Si O Si O O Si Si Si O O O O O Si O O O O O O O O O Si O O O Si O Si O Si O O O Si O Hf Hf Hf O O O O O O O O O O O O Hf Hf Hf O O Hf Hf Hf O Hf Hf O Hf Hf O O O O O Hf O O O Hf Hf O Hf O O O Hf O Hf O O O O O O O O Hf O O O O O O Hf Hf Hf O Hf O O O O O O Rb Rb O O Rb O O Rb O Rb U Rb O O U", "tags": "11100010111010010101100000010100011110001100100101010010101101101001010122221122211221111112112221212121112211112111221221111222221221212221112211111111111111111", "positions_angstrom": [[9.943, 6.466, 11.009], [9.117, 5.499, 9.972], [4.017, 0.147, 9.636], [1.648, 9.165, 5.76], [3.771, 7.743, 5.382], [7.476, 1.032, 6.023], [7.943, 0.823, 13.737], [8.667, 5.42, 8.436], [8.519, 7.048, 15.557], [2.891, 4.612, 12.089], [5.567, 4.522, 15.987], [5.131, 8.196, 6.169], [9.902, 8.079, 10.703], [7.151, 5.95, 8.316], [3.136, 3.356, 7.325], [9.205, 5.972, 12.355], [9.757, 3.975, 6.414], [10.173, 4.161, 14.27], [4.71, 3.02, 7.297], [7.342, 3.871, 14.078], [2.006, 4.238, 9.546], [0.182, 9.459, 6.376], [2.316, 7.725, 6.078], [6.136, 0.165, 8.045], [9.752, 8.157, 6.038], [8.655, 4.036, 7.602], [6.038, 0.501, 6.485], [1.883, 9.36, 10.7], [9.465, 2.635, 5.608], [1.607, 4.568, 11.087], [4.958, 1.707, 6.359], [1.26, 6.576, 5.659], [10.224, 6.617, 6.224], [3.518, 9.401, 10.688], [7.555, 3.289, 11.465], [6.296, 4.97, 14.616], [9.512, 7.593, 14.352], [5.891, 5.716, 7.327], [1.317, 1.88, 8.627], [0.708, 3.971, 7.131], [5.307, 1.062, 9.21], [4.074, 4.032, 13.057], [0.189, 0.71, 8.786], [9.818, 6.382, 7.795], [7.973, 7.223, 18.908], [0.458, 9.828, 7.952], [9.933, 0.17, 5.66], [4.223, 9.519, 12.079], [9.016, 1.282, 6.376], [5.13, 5.244, 13.476], [6.062, 6.858, 6.153], [10.299, 0.222, 10.303], [9.345, 1.273, 7.997], [4.539, 5.926, 8.219], [3.813, 7.884, 10.006], [2.402, 7.455, 7.688], [7.21, 6.293, 14.898], [9.585, 5.311, 5.485], [0.342, 9.39, 11.112], [3.47, 3.448, 14.437], [4.741, 8.423, 7.74], [6.599, 1.237, 12.944], [9.644, 9.174, 13.949], [5.104, 2.772, 8.842], [6.316, 2.259, 11.727], [5.697, 9.625, 5.662], [1.774, 3.389, 8.196], [1.029, 6.104, 11.074], [5.662, 4.224, 6.727], [4.908, 2.97, 12.118], [3.788, 7.325, 8.495], [6.266, 1.221, 10.485], [4.463, 4.603, 24.178], [7.963, 9.856, 24.196], [6.212, 1.939, 23.081], [7.963, 0.824, 22.804], [2.54, 5.449, 16.79], [7.574, 0.998, 15.274], [6.214, 8.561, 24.566], [4.464, 3.35, 22.593], [7.966, 8.605, 22.611], [4.118, 7.318, 18.918], [2.805, 4.816, 20.652], [6.21, 5.75, 24.611], [6.209, 0.505, 24.617], [6.365, 9.753, 20.42], [6.215, 4.624, 20.404], [3.715, 3.88, 16.615], [2.635, 5.967, 18.83], [4.599, 8.47, 20.432], [6.235, 7.389, 21.023], [4.463, 0.823, 22.796], [9.653, 6.236, 18.674], [1.12, 3.568, 20.497], [4.462, 9.857, 24.193], [0.962, 0.824, 22.797], [0.962, 4.605, 24.184], [7.767, 3.43, 20.505], [4.465, 8.603, 22.61], [6.039, 0.769, 19.208], [7.961, 4.603, 24.182], [0.937, 7.433, 18.777], [2.712, 0.507, 24.614], [6.361, 0.043, 17.407], [8.61, 9.73, 18.71], [1.313, 10.231, 19.278], [2.714, 7.193, 23.091], [9.709, 3.311, 24.557], [9.697, 1.108, 17.374], [4.648, 2.174, 18.954], [0.902, 8.576, 20.435], [2.804, 1.22, 18.892], [9.716, 8.564, 24.567], [7.945, 8.459, 20.409], [9.757, 10.003, 20.852], [4.078, 10.191, 19.379], [7.963, 6.079, 22.798], [9.712, 1.942, 23.085], [0.809, 4.96, 19.127], [9.714, 7.194, 23.092], [2.714, 5.752, 24.611], [7.854, 8.364, 16.184], [9.778, 2.415, 20.957], [9.762, 7.341, 20.873], [0.963, 2.258, 18.971], [2.714, 3.312, 24.549], [0.958, 3.351, 22.6], [9.714, 0.506, 24.618], [2.713, 1.94, 23.08], [7.962, 3.351, 22.596], [2.668, 7.753, 20.982], [9.712, 5.752, 24.612], [0.964, 6.076, 22.797], [2.944, 2.038, 17.022], [0.963, 8.602, 22.61], [8.234, 10.221, 16.701], [0.962, 9.858, 24.192], [6.213, 7.194, 23.09], [6.211, 3.309, 24.55], [4.543, 3.652, 20.406], [2.721, 2.182, 20.81], [4.056, 4.49, 18.514], [4.464, 6.076, 22.793], [2.713, 8.564, 24.564], [8.821, 4.552, 19.301], [9.918, 9.989, 15.283], [1.502, 6.31, 14.37], [6.7, 8.478, 11.202], [6.121, 2.103, 21.01], [8.229, 9.749, 13.309], [8.225, 3.44, 16.755], [0.421, 3.614, 11.613], [0.255, 9.404, 12.753], [0.911, 1.77, 15.117], [9.34, 6.168, 16.635], [5.338, 7.7, 16.7], [9.087, 3.836, 12.794], [4.424, 0.513, 14.397], [7.844, 1.861, 19.156], [9.181, 1.746, 13.26], [9.847, 0.821, 19.312]]}, "structure_after_r2SCAN": {"cell_angstrom": [10.5, 10.5, 30.0], "elements": "Si O O O O O Si Si Si O O Si O O O O Si O Si O O Si Si O O O Si O O Si O O Si Si O Si O Si O O Si Si Si O O O O O Si O O O O O O O O O Si O O O Si O Si O Si O O O Si O Hf Hf Hf O O O O O O O O O O O O Hf Hf Hf O O Hf Hf Hf O Hf Hf O Hf Hf O O O O O Hf O O O Hf Hf O Hf O O O Hf O Hf O O O O O O O O Hf O O O O O O Hf Hf Hf O Hf O O O O O O Rb Rb O O Rb O O Rb O Rb U Rb O O U", "tags": "11100010111010010101100000010100011110001100100101010010101101101001010122221122211221111112112221212121112211112111221221111222221221212221112211111111111111111", "positions_angstrom": [[10.041, 6.489, 10.969], [9.163, 5.518, 9.965], [4.069, 0.168, 9.659], [1.648, 9.165, 5.76], [3.771, 7.743, 5.382], [7.476, 1.032, 6.023], [8.101, 0.898, 13.705], [8.667, 5.42, 8.436], [8.694, 7.156, 15.534], [3.054, 4.697, 12.024], [5.757, 4.633, 15.939], [5.131, 8.196, 6.169], [9.984, 8.1, 10.687], [7.151, 5.95, 8.316], [3.136, 3.356, 7.325], [9.348, 5.995, 12.342], [9.757, 3.975, 6.414], [10.254, 4.204, 14.249], [4.71, 3.02, 7.297], [7.496, 3.937, 14.03], [2.065, 4.25, 9.52], [0.182, 9.459, 6.376], [2.316, 7.725, 6.078], [6.136, 0.165, 8.045], [9.752, 8.157, 6.038], [8.655, 4.036, 7.602], [6.038, 0.501, 6.485], [1.947, 9.408, 10.636], [9.465, 2.635, 5.608], [1.738, 4.623, 11.064], [4.958, 1.707, 6.359], [1.26, 6.576, 5.659], [10.224, 6.617, 6.224], [3.58, 9.413, 10.688], [7.685, 3.325, 11.404], [6.474, 5.068, 14.566], [9.675, 7.67, 14.31], [5.891, 5.716, 7.327], [1.317, 1.88, 8.627], [0.708, 3.971, 7.131], [5.347, 1.078, 9.22], [4.242, 4.138, 13.011], [0.189, 0.71, 8.786], [9.818, 6.382, 7.795], [8.226, 7.432, 18.862], [0.458, 9.828, 7.952], [9.933, 0.17, 5.66], [4.28, 9.53, 12.084], [9.016, 1.282, 6.376], [5.325, 5.339, 13.403], [6.062, 6.858, 6.153], [10.326, 0.238, 10.305], [9.345, 1.273, 7.997], [4.539, 5.926, 8.219], [3.848, 7.89, 10.004], [2.402, 7.455, 7.688], [7.4, 6.383, 14.852], [9.585, 5.311, 5.485], [0.422, 9.416, 11.087], [3.638, 3.588, 14.399], [4.741, 8.423, 7.74], [6.752, 1.287, 12.907], [9.808, 9.25, 13.933], [5.104, 2.772, 8.842], [6.445, 2.303, 11.691], [5.697, 9.625, 5.662], [1.774, 3.389, 8.196], [1.13, 6.142, 10.999], [5.662, 4.224, 6.727], [5.054, 3.037, 12.099], [3.788, 7.325, 8.495], [6.346, 1.256, 10.461], [4.717, 4.813, 24.145], [8.217, 10.066, 24.163], [6.466, 2.149, 23.048], [8.217, 1.034, 22.771], [2.768, 5.625, 16.748], [7.774, 1.104, 15.242], [6.468, 8.771, 24.532], [4.718, 3.56, 22.56], [8.22, 8.815, 22.578], [4.352, 7.517, 18.872], [3.065, 5.003, 20.617], [6.464, 5.96, 24.578], [6.463, 0.714, 24.584], [6.609, 9.941, 20.384], [6.456, 4.806, 20.351], [3.916, 4.037, 16.609], [2.874, 6.156, 18.806], [4.846, 8.655, 20.397], [6.487, 7.582, 20.976], [4.717, 1.033, 22.763], [9.886, 6.427, 18.653], [1.383, 3.764, 20.479], [4.716, 10.067, 24.16], [1.216, 1.034, 22.764], [1.216, 4.814, 24.15], [8.01, 3.622, 20.47], [4.719, 8.812, 22.577], [6.281, 0.959, 19.181], [8.215, 4.813, 24.149], [1.179, 7.634, 18.729], [2.967, 0.717, 24.581], [6.592, 0.192, 17.385], [8.836, 9.926, 18.693], [1.549, 10.416, 19.225], [2.968, 7.403, 23.057], [9.963, 3.521, 24.524], [9.934, 1.257, 17.305], [4.888, 2.358, 18.893], [1.157, 8.759, 20.39], [3.048, 1.397, 18.868], [9.97, 8.773, 24.534], [8.183, 8.648, 20.379], [10.023, 10.211, 20.814], [4.325, 10.384, 19.362], [8.217, 6.288, 22.765], [9.966, 2.152, 23.052], [1.047, 5.164, 19.134], [9.968, 7.404, 23.058], [2.968, 5.962, 24.578], [8.035, 8.486, 16.139], [10.024, 2.606, 20.91], [10.015, 7.536, 20.827], [1.201, 2.45, 18.941], [2.968, 3.521, 24.516], [1.212, 3.561, 22.566], [9.968, 0.716, 24.585], [2.967, 2.15, 23.047], [8.216, 3.561, 22.563], [2.915, 7.937, 20.941], [9.966, 5.961, 24.578], [1.218, 6.286, 22.764], [3.142, 2.186, 16.981], [1.217, 8.812, 22.576], [8.449, 10.342, 16.69], [1.217, 10.068, 24.159], [6.467, 7.404, 23.057], [6.466, 3.519, 24.517], [4.797, 3.83, 20.372], [2.976, 2.373, 20.77], [4.278, 4.665, 18.473], [4.718, 6.286, 22.76], [2.967, 8.774, 24.53], [9.056, 4.747, 19.267], [10.127, 10.07, 15.251], [1.614, 6.324, 14.365], [6.74, 8.414, 11.388], [6.368, 2.294, 20.961], [8.386, 9.824, 13.306], [8.463, 3.598, 16.721], [0.578, 3.66, 11.634], [0.39, 9.454, 12.718], [1.127, 1.853, 15.043], [9.542, 6.298, 16.605], [5.501, 7.801, 16.612], [9.214, 3.878, 12.746], [4.627, 0.64, 14.509], [8.089, 2.063, 19.103], [9.339, 1.814, 13.193], [10.098, 1.026, 19.273]]}, "run_times": ["melt and quench of 2 cells with the learned potential PET-MAD, 64 runs (161 atoms): 2,244 to 7,553 s each on 4 vCPUs (AMD EPYC, Intel Xeon).", "r²SCAN relaxation, 122 runs (161 atoms): 326 to 2,683 s each on 16 vCPUs (AMD EPYC, Intel Xeon).", "HSE06 single point, 2 runs (161 atoms): 611 to 837 s each on 16 vCPUs (AMD EPYC)."]}